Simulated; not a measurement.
{"formula": "YCo3B2", "space_group": "P6/mmm", "property": "surface energy and work function", "of": {"face": "(0 0 0 1)", "terminations": ["YB2, with 3 Co at 1.47 Å beneath it as cut", "3 Co, with YB2 at 1.47 Å beneath it as cut"]}, "method": {"name": "r²SCAN on a slab", "program": "dft", "known_error": "In our r²SCAN tests on four faces of Fe and Ni, work functions were 0.25 to 1.0 eV too low, and Fe's mean surface energy matched measurement; other magnets' are untested."}, "notes": ["Those differ slightly, which adds to the error of any difference between the runs, and can by itself fail a check.", "The slab was started in the crystal's magnetic order, and no other was tried at the face.", "The surface stress is rough: in our test on one face of a metal, it went from 0.8 to 1.9 N/m with the mesh and the thickness.", "The moments are sizes, for each element's outermost atoms, however deep those lie. Each is within a sphere whose radius is about 0.4 of its atom's shortest bond, so a change in that bond at the face changes the value by that alone.", "The slab's two sides differ, so its energy and stress are their means, and any pair of numbers is in the order of the terminations.", "The slab is bare and stoichiometric. A learned potential (PET-OMat) chose its cut and starting positions, from which r²SCAN relaxed it, with its middle held. A reconstruction may have been missed, and no other thickness was tried.", "The remaining notes are on the crystal's structure and ground state.", "r²SCAN puts the magnetic metals Cr, Fe and Co too low in energy beside many of their compounds, so one that has been made can seem unstable, most of all where that element is among its competing phases.", "r²SCAN can give a metal moments that are too large, or that the real one lacks, and can choose the wrong order."], "structure": {"cell": {"a": 5.032, "c": 2.942}, "sites": [["Y", "1a", 0, 0, 0], ["Co", "3g", 0.5, 0, 0.5], ["B", "2c", "1/3", "2/3", 0]], "relaxed_in": "r²SCAN", "starting_structure": "a measured one from the Crystallography Open Database", "slab": {"atoms": 48, "thickness_A": 11.8, "surface_cell": {"a": 5.03, "b": 8.72, "gamma": 90.0}}}, "values": {"mean_surface_energy_J_per_m2": 2.58, "work_function_eV": [2.96, 4.58], "mean_tensile_surface_stress_averaged_over_directions_N_per_m": 1.6, "outer_atoms_move_out_from_slab_middle_A": [{"Y": 0.24, "B": -0.16}, {"Co": -0.11}], "moment_within_spheres_of_topmost_atoms_μB": [{"Co": 0.36}, {"Co": 1.28}], "their_moment_within_spheres_in_the_crystal_μB": [{"Co": 0.61}, {"Co": 0.61}]}, "ground_state": {"method": "r²SCAN", "program": "dft", "energy_above_hull_meV_per_atom": 34, "magnetic_order": "antiferromagnetic"}, "notes_on_the_results": {"notes": ["The cut breaks 27.4 Co–B (2.07 Å), 27.4 Y–Co (2.91 to 2.92 Å) and 4.6 Y–Y (2.94 Å) bonds per nm², for the two new faces together.", "Another cut of this face gives 2.49 J/m²."]}, "run_times": {"this_property": ["The learned potential PET-OMat, first guess at the structure, which DFT may not use (12 atoms): 8 s on 4 vCPUs (AMD EPYC).", "The learned potential PET-OMat, screening and relaxations of candidate slabs, 5 runs: from 45 s (at most 96 atoms, 1 face) to 3.9 min (at most 96 atoms, 10 faces) on 16 vCPUs, summing to 7.5 min.", "r²SCAN relaxation in a fixed cell, 3 runs (48 atoms, spin-polarised, cell with vacuum): from 2.4 min (40 k-points, 5 steps) to 8.0 min (40 k-points, 8 steps) on 16 vCPUs (AMD EPYC), summing to 16 min.", "r²SCAN single point (48 atoms, 110 k-points, spin-polarised, cell with vacuum): 24 min on 16 vCPUs (AMD EPYC).", "r²SCAN single point, 6 runs (spin-polarised): from 38 s (12 atoms, 1,771 k-points) to 6.1 min (48 atoms, 77 k-points, cell with vacuum) on 16 vCPUs (AMD EPYC), summing to 17 min.", "r²SCAN relaxation in a fixed cell (72 atoms, 35 k-points, spin-polarised, cell with vacuum, 10 steps): 3.6 h on 16 vCPUs (AMD EPYC).", "Together these used 75 vCPU-hours.", "These runs were for 4 cuts of its faces together."]}}